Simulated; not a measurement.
{"material": "amorphous In₅₅Zn₂₄Sn₂₁ oxide", "nominal_atomic_percent": {"In": 22.13, "O": 59.76, "Sn": 8.45, "Zn": 9.66}, "how_its_cells_were_made": "The learned potential PET-MAD-S 1.6 cooled 6 melts of about 99 atoms (starting temperature 3300 to 4200 K) at 73 to 93 K/ps, with its pressure corrected to DFT's, to 45% of their starting temperature, and then to 300 K in a few ps. VASP, in r²SCAN+rVV10 without spin, then relaxed each glass's atoms and volume at 0 K. Springs kept the hot anions from pairing. So fast a quench leaves more disorder than a real glass has, and the composition may really crystallise or unmix.", "cell": "Number 1 of 6. One cell's values scatter about the glass's.", "atoms_in_the_cell": {"In": 22, "O": 59, "Sn": 8, "Zn": 10}, "structure": {"method": "A learned potential's quench, last relaxed in r²SCAN+rVV10 by our DFT code.", "cubic_cell_side_angstrom": 10.765, "positions_angstrom": {"In": [[6.19, 5.79, 9.14], [6.76, 4.8, 6.18], [5.24, 9.92, 8.02], [0.54, 6.03, 10.24], [3.34, 1.08, 10.04], [10.6, 9.19, 0.37], [5.93, 3.26, 0.51], [0.65, 3.37, 8.47], [2.92, 9.85, 1.68], [7.2, 2.07, 7.99], [1.95, 7.1, 3.0], [3.97, 3.94, 8.05], [9.83, 7.11, 5.11], [0.14, 4.32, 2.67], [1.78, 4.55, 5.58], [0.39, 10.02, 4.07], [8.68, 1.55, 2.77], [3.87, 9.87, 5.01], [5.78, 0.16, 2.31], [8.48, 7.97, 8.53], [2.92, 4.22, 0.48], [1.84, 0.82, 7.14]], "O": [[5.56, 3.0, 6.89], [4.54, 4.11, 1.73], [5.01, 5.64, 7.25], [8.28, 3.39, 6.71], [4.91, 8.98, 1.95], [1.37, 0.52, 2.61], [4.31, 0.99, 3.76], [2.04, 4.79, 9.39], [7.06, 1.62, 1.25], [10.01, 2.89, 1.35], [2.26, 6.23, 6.69], [1.52, 10.44, 0.13], [7.14, 7.3, 10.18], [5.67, 8.79, 4.74], [3.54, 0.41, 8.19], [0.74, 8.3, 5.2], [6.8, 3.8, 9.42], [8.78, 1.88, 9.53], [2.4, 7.9, 1.0], [3.41, 8.67, 6.75], [1.42, 5.51, 1.36], [6.23, 4.38, 4.19], [10.69, 1.72, 7.25], [1.95, 2.86, 1.86], [3.44, 3.43, 4.65], [4.39, 5.9, 10.22], [1.42, 2.09, 9.95], [8.26, 5.86, 5.02], [2.36, 3.01, 7.18], [0.69, 9.89, 7.56], [9.89, 0.91, 4.4], [4.11, 0.72, 1.09], [3.88, 6.51, 3.99], [4.2, 3.01, 9.94], [1.59, 7.65, 9.15], [8.21, 0.59, 6.69], [9.96, 4.61, 9.42], [7.53, 4.53, 1.17], [9.49, 5.85, 2.32], [10.7, 4.29, 6.56], [8.91, 3.4, 3.81], [2.12, 0.47, 5.15], [8.72, 8.91, 4.63], [6.98, 8.91, 7.34], [7.13, 7.04, 2.48], [7.44, 9.69, 1.18], [2.54, 9.05, 3.55], [10.47, 8.71, 2.44], [10.14, 7.23, 7.32], [0.8, 3.02, 4.36], [7.17, 0.46, 3.82], [9.18, 9.81, 9.45], [4.65, 8.91, 9.79], [7.69, 6.08, 7.74], [0.77, 5.8, 4.13], [6.36, 0.53, 9.31], [5.42, 0.21, 6.17], [9.68, 0.33, 1.1], [9.78, 7.38, 10.47]], "Sn": [[7.21, 9.98, 5.53], [7.81, 5.12, 3.18], [7.99, 0.34, 10.55], [1.36, 8.04, 7.13], [2.44, 1.94, 3.66], [3.32, 7.52, 10.06], [9.8, 2.6, 5.58], [0.63, 1.47, 0.92]], "Zn": [[9.72, 0.05, 7.79], [6.06, 8.49, 0.46], [5.03, 2.01, 5.33], [8.76, 3.56, 10.58], [8.45, 8.61, 2.7], [8.33, 6.47, 0.79], [4.0, 6.89, 6.02], [4.45, 4.69, 3.52], [9.36, 5.2, 7.57], [5.42, 7.59, 3.26]]}}, "density": {"method": "The volume that VASP's r²SCAN+rVV10 gave after the learned potential's quench.", "known_error": "It was 4% from the measured density (root mean square) in 45 oxide glasses and dense films.", "g_per_cm3": 6.75}, "thermal_conductivity": {"method": "Calculated by the harmonic theory of Allen and Feldman, in r²SCAN+rVV10 without spin, by our plane-wave PAW DFT code. That relaxed the cell's atoms again at its volume, to 0.003 eV/Å, and found its force constants by perturbation theory, at 500 eV and Γ. They were interpolated to 4×4×4 wavevectors, with the long-ranged forces of the Born charges. A mode's diffusivity sums its couplings to the others by the heat flux, and we gave that sum's delta function a Gaussian's standard deviation of 1 meV, which is four spacings of the lower half of the modes. The modes have Bose–Einstein statistics, and the structure is frozen at every temperature. Anharmonicity, the long free paths of sound waves, any electrons' heat and a film's interfaces are left out.", "known_error": "It usually reads low, and it failed its check on films. For about 55 bulk oxide glasses at room temperature, it gave a median 0.8 of the measured value, and 0.65 to 1.1 for eight in ten. About a quarter of those were measured as diffusivities, which we multiplied by our own heat capacities. For 19 oxide and nitride films the median was 0.8 too, but that range was 0.5 to 1.6, and it predicted the changes between one laboratory's films no better than assuming none. In–Zn and In–Ga–Zn oxides read 0.45 to 0.75, and no oxide of Hf or Zr could be checked. Other temperatures are nearly unchecked, and the cold values can be much lower still, as Si₃N₄'s was at 100 K.", "at_300_k_w_per_m_k": 0.845, "along_x_y_and_z_at_300_k_w_per_m_k": [0.863, 0.797, 0.876], "by_temperature_w_per_m_k": {"100 K": 0.469, "150 K": 0.62, "200 K": 0.725, "250 K": 0.796, "300 K": 0.845, "400 K": 0.904, "500 K": 0.935, "600 K": 0.953}}, "dielectric_response": {"method": "Perturbation theory in r²SCAN+rVV10 by our DFT code, on a shifted 2×2×2 mesh, with the ions' part from the harmonic modes at Γ. One soft mode can dominate that part in a cell.", "known_error": "These weren't themselves checked against measurements. In 356 oxide cells both constants were a median 2% above those of a method in VASP, whose static constant erred by about 25% against measured oxides. That one was 1.6 to 1.8 times too high for five of nine films with much La or Zr, and only 0.4 to 0.6 of the four highest measured constants, those of Nb₂O₅, SrTa₂O₆, LaLuO₃ and a bismuth borate.", "electronic_dielectric_constant": 4.53, "static_dielectric_constant": 20.9, "mean_born_charges_e": {"In": 3.3, "O": -2.15, "Sn": 4.03, "Zn": 2.18}}, "run_times": ["r²SCAN+rVV10 relaxation, perturbation theory with a field and Allen–Feldman sums in our DFT code (99 atoms): 525 s on 16 vCPUs (AMD EPYC)."]}